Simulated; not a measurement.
{"formula": "PrIn2Cl5", "space_group": "Pnma", "property": "band gap", "method": {"name": "HSE06, without phonons or spin–orbit coupling", "program": "our DFT code", "known_error": "In our tests on six semiconductors with 4f electrons in the core, HSE06's gap was narrower than the measured one, mostly an edge of absorption, by 0.35 eV on average and by up to 0.6."}, "notes": ["HSE06's band edges were sought on its k-mesh, at points where the ground state's bands lie at or near their edges, and where its own levels pointed to a narrower gap. So a place that symmetry doesn't fix is usually taken from those bands, and is only rough.", "Real 4f levels can lie within the gap, and absorb light below it.", "The gap with spin–orbit coupling isn't calculated, since our PAW files with 4f electrons in the core are only scalar-relativistic.", "Spin–orbit coupling, which is left out, may narrow this gap.", "Coordinates of k are in the reciprocal axes of the conventional cell.", "The remaining notes are on the crystal's structure and ground state.", "Pr is calculated as trivalent, with its 4f electrons held in the core, so their moment and levels are left out. Its PAW file is pslibrary's, regenerated with an added f projector that was set by agreement with VASP."], "values": {"band_gap_eV": 3.16, "gap_type": "indirect", "valence_top_at": "Γ", "conduction_bottom_at": "near k = (0, 0, 0.33)", "least_direct_gap_eV": 3.23, "least_direct_gap_at": "Γ", "band_gap_with_spin_orbit_eV": null}, "structure": {"cell": {"a": 12.559, "b": 8.832, "c": 7.991}, "sites": [["Pr", "4c", 0.0067, 0.25, 0.0785], ["In", "8d", 0.1703, 0.0091, 0.5572], ["Cl", "4c", 0.0038, 0.25, 0.4306], ["Cl", "4c", 0.1913, 0.25, 0.8875], ["Cl", "4c", 0.2884, 0.25, 0.3415], ["Cl", "8d", 0.0738, 0.5457, 0.1719]], "relaxed_in": "r²SCAN+rVV10", "starting_structure": "a calculated one from the Materials Project"}, "ground_state": {"method": "r²SCAN+rVV10", "program": "our DFT code", "energy_above_hull_meV_per_atom": 12, "band_gap_eV": 2.67, "magnetic_order_without_4f_moments": "none"}, "notes_on_the_results": {"notes": ["At their nearest, the two edges' k-points lie 0.26 Å⁻¹ apart."]}, "run_times": {"this_property": ["Our DFT code, HSE06 single point with band energies, 2 runs (32 atoms, 12 k-points): 3.0 min (bands at 1 k-point) and 6.1 min (bands at 6 k-points) on 32 vCPUs (AMD EPYC)."]}}